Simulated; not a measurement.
{"formula": "LaYNiPd", "space_group": "Amm2", "property": "surface energy and work function", "of": {"face": "(0 1 1)", "terminations": ["half a plane of Y, with La at 1.00 Å beneath it as cut", "half a plane of Y, with Pd at 1.04 Å beneath it as cut"]}, "method": {"name": "r²SCAN on a slab", "program": "dft", "known_error": "In our r²SCAN tests, work functions were 0.2 eV too low on average and up to 0.7 (37 faces of 16 crystals), and five elements' mean surface energies within 21% of measurement; compounds' are untested."}, "notes": ["The slab has no spin, so any moment that Ni would take up at the face is left out.", "The surface stress is rough: in our test on one face of a metal, it went from 0.8 to 1.9 N/m with the mesh and the thickness.", "The cut leaves half of one plane on each side, and a face that ends in a whole plane can have very different values.", "The cut breaks 11.9 La–Y (3.67 to 3.77 Å), 7.9 La–Pd (3.06 Å), 7.9 Y–Ni (3.03 Å), 5.9 Y–Pd (2.91 to 3.00 Å), 4.0 La–La (3.84 Å) and 4.0 La–Ni (3.02 Å) bonds per nm², for the two new faces together.", "The slab's two sides differ, so its energy and stress are their means, and any pair of numbers is in the order of the terminations.", "The slab is bare and stoichiometric. A learned potential (PET-OMat) chose its cut and starting positions, from which r²SCAN relaxed it, with its middle held. A reconstruction may have been missed, and no other thickness was tried."], "structure": {"cell": {"a": 4.566, "b": 3.838, "c": 10.358}, "sites": [["La", "2a", 0, 0, 0], ["Y", "2b", 0.5, 0, 0.277], ["Ni", "2a", 0, 0, 0.7257], ["Pd", "2b", 0.5, 0, 0.5662]], "relaxed_in": "r²SCAN", "starting_structure": "a calculated one from the Alexandria database", "slab": {"atoms": 32, "thickness_A": 14.4, "surface_cell": {"a": 4.57, "b": 11.05, "gamma": 90.0}}}, "values": {"mean_surface_energy_J_per_m2": 1.22, "work_function_eV": [2.69, 3.1], "mean_tensile_surface_stress_averaged_over_directions_N_per_m": 1.4, "outer_atoms_move_out_from_slab_middle_A": [{"Y": -0.29}, {"Y": -0.3}]}, "ground_state": {"method": "r²SCAN", "program": "dft", "energy_above_hull_meV_per_atom": 41, "magnetic_order": "none"}, "notes_on_the_results": {"notes": ["Another cut of this face gives 1.2 J/m², as the mean of its two sides."]}, "run_times": {"this_property": ["The learned potential PET-OMat, first guess at the structure, which DFT may not use (4 atoms): 8 s on 4 vCPUs (AMD EPYC).", "The learned potential PET-OMat, screening and relaxations of candidate slabs, 3 runs (at most 112 atoms): from 21 s (1 face) to 2.4 min (13 faces) on 16 vCPUs, summing to 3.3 min.", "r²SCAN relaxation in a fixed cell, 4 runs (cell with vacuum): from 33 s (12 atoms, 100 k-points, 4 steps) to 2.9 min (32 atoms, 32 k-points, 6 steps) on 16 vCPUs (Intel Xeon), summing to 5.5 min.", "r²SCAN single point, 6 runs: from 19 s (4 atoms, 15×15×15 k-mesh) to 2.4 min (32 atoms, 60 k-points, cell with vacuum) on 16 vCPUs (Intel Xeon), summing to 6.7 min.", "r²SCAN single point, 2 runs (4 atoms): 83 s (2,280 k-points) and 85 s (2,340 k-points) on 4 vCPUs (Intel Xeon).", "Together these used 4.3 vCPU-hours.", "These runs were for 4 cuts of its faces together."]}}